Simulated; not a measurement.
{"formula": "Ni2B", "space_group": "I4/mcm", "property": "relaxed structure and ground state", "method": {"name": "LDA", "program": "dft", "in_general": "The crystal is relaxed with density functional theory in a plane-wave PAW code, using LDA, the local density approximation, with spin. DFT starts from a learned potential's guess (PET-MAD or PET-OMat) where that lies near the starting structure, and from the starting structure too where the guess goes far. A few collinear magnetic orders are tried wherever a moment survives, and the relaxation keeps the starting symmetry unless such an order lowers it. All this is at 0 K, for perfectly ordered crystals, without zero-point energy, spin–orbit coupling, a Hubbard U or long-range dispersion forces.", "caveats": ["Its PAW files were made for PBE, and in tests two programs' LDA formation energies typically differed by 0.01 eV per atom, and by 0.02 in oxides."]}, "values": {"volume_Å3_per_atom": 8.25, "density_g_per_cm3": 8.6, "formation_energy_eV_per_atom": -0.363, "band_gap_eV": 0.0, "magnetic_order": "none"}, "structure": {"cell": {"a": 4.871, "c": 4.174}, "sites": [["Ni", "8h", 0.1687, 0.6687, 0], ["B", "4a", 0, 0, 0.25]], "relaxed_in": "LDA", "starting_structure": "a measured one from the Crystallography Open Database", "before_relaxation": {"space_group": "I4/mcm", "cell": {"a": 4.991, "c": 4.247}, "sites": [["Ni", "8h", 0.1677, 0.6677, 0], ["B", "4a", 0, 0, 0.25]]}}, "measured": ["Measured at an unlisted temperature: a = 4.991 Å and c = 4.247 Å (Havinga et al., Journal of the Less Common Metals, 1972; COD 1511265). The relaxed volume is 6.4% smaller. In the measured cell, the relaxed fractional coordinates put every atom within 0.01 Å of its measured place."], "notes_on_the_results": {"notes": ["Relaxed Ni₂B: space group I4/mcm, 6 atoms in the primitive cell, 8.25 Å³ per atom, 8.60 g/cm³", "Neighbours: Ni has 4 B at 2.09 Å and 11 Ni at 2.32 to 2.66 Å. B has 2 B at 2.09 Å and 8 Ni at 2.09 Å.", "Formation energy: −0.363 eV per atom, from ferromagnetic fcc Ni (space group Fm-3m) and α-rhombohedral B (space group R-3m).", "Magnetism: no moments. No lower state came from starting with parallel spins.", "Band gap (LDA): none, so it is a metal. The density of states at the Fermi level, averaged over about 0.1 eV, is 0.58 per eV per atom."]}, "run_times": {"this_calculation": ["LDA single point, 5 runs (6 atoms): from 5 s (9×9×9 k-mesh, light settings) to 8 s (12×12×12 k-mesh) on 4 vCPUs (AMD EPYC), summing to 32 s.", "LDA relaxation (6 atoms, 9×9×9 k-mesh, 7 steps): 9 s on 4 vCPUs (AMD EPYC).", "LDA single point with band energies (6 atoms, 864 k-points, bands at 349 k-points): 18 s on 4 vCPUs (AMD EPYC).", "Together these used 3.9 vCPU-minutes."]}}